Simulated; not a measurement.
{"formula": "Ba2YCoO5", "space_group": "P2_1", "property": "effective masses", "method": {"name": "r²SCAN+U without spin–orbit coupling or phonons, as the bare bands' conductivity masses, averaged over each edge's carriers at 300 K", "program": "The DFT code and BoltzTraP2 26.3.1"}, "notes": ["A carrier's mass is the harmonic mean over directions.", "The distance to the next band is the least at one k-point, among the states within 0.1 eV of the edge.", "The moments are held in their order, which a real crystal may have lost at 300 K. Another order, even of nearly the same energy, can halve or double a heavy mass.", "Values are capped at 50 mₑ. A heavier mass is only rough, and the interpolation's noise can make it far too light.", "These masses can depend strongly on the U, and with the same U two codes differed by a quarter in one of our tests. Real carriers in such a crystal may hop as small polarons, which are left out.", "The remaining notes are on the crystal's structure and ground state.", "In our tests on oxides, the gap in r²SCAN with a U missed measured ones by 0.5 eV on average, and was about as often too wide as too narrow.", "r²SCAN+U can choose the wrong magnetic order, or give one to a crystal that really has none.", "With a U, an order of the d orbitals can distort a crystal far more than it really does."], "caution": "Some of these results are doubtful; see the notes after them.", "values": {"electron_mass_mₑ": 26, "electron_masses_by_direction_mₑ": {"normal to the bc plane": 14, "along c": 38, "along b": "over 50"}, "electron_density_of_states_mass_mₑ": 13, "effective_density_of_conduction_states_at_300_K_per_cm3": 1.1e+21, "distance_to_the_next_conduction_band_of_its_spin_eV": 0.0, "hole_mass_mₑ": 25, "hole_masses_by_direction_mₑ": {"at 14° from the normal to the ab plane": 18, "along b": 30, "at 14° from a": 33}, "hole_density_of_states_mass_mₑ": 17, "effective_density_of_valence_states_at_300_K_per_cm3": 1.8e+21, "distance_to_the_next_valence_band_of_its_spin_eV": 0.0}, "structure": {"cell": {"a": 3.513, "b": 11.139, "c": 7.743, "beta": 102.74}, "sites": [["Ba", "2a", 0.1046, 0, 0.2245], ["Ba", "2a", 0.1363, 0.3528, 0.2748], ["Y", "2a", 0.2123, 0.6513, 0.4019], ["Co", "2a", 0.4313, 0.2431, 0.9103], ["O", "2a", 0.0422, 0.6699, 0.0826], ["O", "2a", 0.2853, 0.0224, 0.5847], ["O", "2a", 0.3198, 0.2849, 0.6563], ["O", "2a", 0.348, 0.6725, 0.6861], ["O", "2a", 0.4832, 0.8877, 0.9928]], "relaxed_in": "r²SCAN+U (U = 2.3 eV on Co)", "starting_structure": "a calculated one from the Alexandria database"}, "ground_state": {"method": "r²SCAN+U", "program": "dft", "energy_above_hull_meV_per_atom": 77, "magnetic_order": "antiferromagnetic"}, "notes_on_the_results": {"notes": ["Electrons: 14.3 mₑ normal to the bc plane, 37.7 along c and 51 along b, with a harmonic mean of 25.8. Their density-of-states mass, with all bands and valleys, is 12.8 mₑ. At the edge's own wavevector, the next band of its spin lies 0.03 eV higher. Among the states within 0.1 eV of the edge, that vertical distance falls to zero.", "The magnetic cell is twice as large as the crystal's primitive cell. That folds the bands, so the next band can be the same one, brought from another wavevector.", "The remaining notes are on the crystal's structure and ground state.", "The crystal's relaxation began in space group Cmc2_1 with 18 atoms in the primitive cell, and didn't keep that symmetry.", "Another structure of this formula, one from the Materials Project in space group P2_1/c, lies 76 meV per atom below the crystal."], "on_the_method": {"known_error": "We have no test on magnets or on bands as narrow as its electrons' and holes', whose masses depend strongly on the functional and the U, and whose real carriers often hop as small polarons."}}, "run_times": {"this_property": ["r²SCAN+U single point with band energies, 8 runs (36 atoms, 72 k-points, spin-polarised): from 44 s (bands at 1 k-point) to 9.7 min (bands at 160 k-points) on 16 vCPUs, summing to 30 min.", "BoltzTraP2, band interpolation and Boltzmann transport (36 atoms, 32 bands, 189 irreducible k-points): 6 s on 4 vCPUs (AMD EPYC).", "Together these used 8.0 vCPU-hours."]}}